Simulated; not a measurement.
{"formula": "MgMnV(PO4)2F2", "space_group": "P1", "property": "band gap", "method": {"name": "HSE06, without phonons or spin–orbit coupling", "program": "dft", "known_error": "In our tests on 44 magnetic insulators of 3d metals, HSE06 missed the measured gap, mostly an edge of absorption, by 0.7 eV on average, and was usually too wide."}, "notes": ["Whether the gap is direct is judged in the zone of the magnetic cell, which is twice as large as the crystal's primitive cell and folds its bands.", "HSE06 can hold up moments and open a false gap in a compound that is really a metal, as many with one d electron or a mixed valence are.", "The remaining notes are on the crystal's structure and ground state.", "r²SCAN+U can choose the wrong magnetic order, or give one to a crystal that really has none."], "caution": "The crystal's structure or ground state is in some doubt; see the notes after the results.", "structure": {"cell": {"a": 5.265, "b": 5.277, "c": 7.464, "alpha": 105.65, "beta": 109.98, "gamma": 97.18}, "sites": [["Mg", "1a", 0, 0, 0], ["Mn", "1a", 0.411, 0.0818, 0.7997], ["V", "1a", -0.0662, 0.5943, 0.3315], ["P", "1a", 0.3063, 0.6287, 0.0582], ["P", "1a", 0.5715, 0.5413, 0.5961], ["O", "1a", 0.1118, 0.7366, 0.1668], ["O", "1a", 0.2737, 0.4823, 0.4372], ["O", "1a", 0.2501, 0.7733, 0.9007], ["O", "1a", 0.2192, 0.3184, 0.9714], ["O", "1a", 0.6019, 0.3645, 0.7243], ["O", "1a", 0.68, 0.8409, 0.7302], ["O", "1a", 0.6146, 0.7227, 0.1986], ["O", "1a", 0.7584, 0.4771, 0.4705], ["F", "1a", 0.078, -0.0619, 0.5223], ["F", "1a", 0.7995, 0.2394, 0.112]], "relaxed_in": "r²SCAN+U (U = 1.7 eV on Mn and 1 eV on V)", "starting_structure": "a calculated one from the Materials Project"}, "values": {"band_gap_eV": 1.64, "gap_type": "indirect, but nearly direct", "least_direct_gap_eV": 1.65, "sizes_of_the_largest_moments_within_atomic_spheres_μB": {"Mn": 4.12, "V": 0.78}}, "ground_state": {"method": "r²SCAN+U", "program": "dft", "energy_above_hull_meV_per_atom": 61, "band_gap_eV": 0.56, "magnetic_order": "antiferromagnetic"}, "notes_on_the_results": {"notes": ["The remaining notes are on the crystal's structure and ground state.", "The crystal's relaxation moved far from the starting structure.", "Another structure of this formula, one from the Materials Project in space group P-1, lies 6 meV per atom below the crystal."]}, "run_times": {"this_property": ["HSE06 single point with band energies (30 atoms, 24 k-points, bands at 4 k-points, spin-polarised): 2.4 min on 16 vCPUs (Intel Xeon)."]}}